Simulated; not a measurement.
{"formula": "PtGeS3", "space_group": "C2/m", "property": "electric field gradients and quadrupole couplings", "method": {"name": "r²SCAN+rVV10", "program": "dft", "known_error": "In our tests on 74 crystals, 83 quadrupole couplings of various elements lay typically 10% from the measured ones, and within 25% four times in five, though small ones can be far off."}, "notes": ["The gradients are for atoms at rest. Vzz is the tensor's principal value of largest size. A coupling is the size of eQVzz/h, for the isotope's tabulated quadrupole moment Q (Stone, IAEA, INDC(NDS)-0833, 2021). A site's number counts its element's sites in the structure's order.", "Spin–orbit coupling is left out, which can move the gradients at and beside Pt. In our tests it moved some heavy elements' by next to nothing, and Bi's in Bi₂Se₃ by over half.", "The remaining notes are on the crystal's structure and ground state.", "The gap in r²SCAN+rVV10 is typically 20 to 30% too narrow, by our tests."], "caution": "Some of these results are doubtful; see the notes after them.", "values": {"sites": {"Pt": {"Vzz_1e21_V_per_m2": null}, "Ge": {"Vzz_1e21_V_per_m2": -2.57, "asymmetry": 0.32, "isotope": "73Ge", "quadrupole_coupling_size_MHz": 12.2, "highest_NQR_line_MHz": 2.02}, "S1": {"Vzz_1e21_V_per_m2": -19.2, "asymmetry": 0.44, "Vzz_axis": "at 90° to its shortest bond (to Ge)", "isotope": "33S", "quadrupole_coupling_size_MHz": 32.2, "highest_NQR_line_MHz": 16.6}, "S2": {"Vzz_1e21_V_per_m2": 9.77, "asymmetry": 0.9, "Vzz_axis": "towards a neighbouring Ge", "isotope": "33S", "quadrupole_coupling_size_MHz": 16.4, "highest_NQR_line_MHz": 9.24}, "S3": {"Vzz_1e21_V_per_m2": 9.3, "asymmetry": 0.91, "Vzz_axis": "towards a neighbouring Ge", "isotope": "33S", "quadrupole_coupling_size_MHz": 15.6, "highest_NQR_line_MHz": 8.81}}}, "structure": {"cell": {"a": 14.324, "b": 3.479, "c": 9.167, "beta": 109.06}, "sites": [["Pt", "4i", 0.1182, 0, 0.4786], ["Ge", "4i", 0.4184, 0, 0.1928], ["S", "4i", 0.1265, 0, 0.9674], ["S", "4i", 0.3242, 0, 0.3469], ["S", "4i", 0.4164, 0, 0.6994]], "relaxed_in": "r²SCAN+rVV10", "starting_structure": "a calculated one from the Alexandria database"}, "ground_state": {"method": "r²SCAN+rVV10", "program": "dft", "energy_above_hull_meV_per_atom": 52, "magnetic_order": "none"}, "notes_on_the_results": {"notes": ["In 10²¹ V/m², Vzz comes out as +13.8 (asymmetry 0.59) at Pt. That isn't given as a value, since it's what is left of large parts that cancel, on which our codes have disagreed.", "By Löwdin's projections, S1's p orbital along the axis of Vzz holds 1.83 electrons, and the two across it 1.33 each on average; S2's p orbital along the axis of Vzz holds 1.30 electrons, and the two across it 1.56 each on average; S3's p orbital along the axis of Vzz holds 1.30 electrons, and the two across it 1.56 each on average. These counts move charge from anions to cations, so they compare only between sites with like neighbours, and to about 0.03 electron. In our tests such counts followed large changes of a gradient, but not always those of about 10%.", "Where the asymmetry is near 1, Vzz's sign and axis say little."]}, "run_times": {"this_property": ["r²SCAN+rVV10 single point with electric field gradients (10 atoms, 180 k-points): 7 s on 16 vCPUs (AMD EPYC).", "r²SCAN+rVV10 single point (10 atoms, 180 k-points): 9 s on 16 vCPUs (AMD EPYC).", "Together these used 4.3 vCPU-minutes."]}}